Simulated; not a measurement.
{"formula": "InP3O9", "space_group": "Cc", "property": "piezoelectric response", "method": {"name": "r²SCAN, from the Berry phases and stresses of strained cells, the Born charges and the vibrations at Γ, at 0 K", "program": "dft", "known_error": "In our tests of r²SCAN on three crystals like wurtzite, d₃₃ was 2 to 20% from the measured one, and a soft crystal's coefficients, or those whose electrons' and atoms' parts largely cancel, can be much further off."}, "notes": ["The coefficients are the independent ones of one domain, in Voigt's notation, with x along a and y in the plane of a and b. e is for a held strain, and d for a free crystal.", "The remaining notes are on the crystal's structure and ground state.", "The gap in r²SCAN is typically 20 to 30% too narrow, by our tests."], "structure": {"cell": {"a": 13.616, "b": 6.611, "c": 9.703, "beta": 127.56}, "sites": [["In", "4a", 0, 0.2352, 0], ["P", "4a", 0.1447, 0.1045, 0.8289], ["P", "4a", 0.2438, 0.4291, 0.7293], ["P", "4a", 0.355, 0.0835, 0.671], ["O", "4a", 0.0367, 0.1198, 0.831], ["O", "4a", 0.1359, 0.0478, 0.2086], ["O", "4a", 0.1605, 0.4167, 0.0973], ["O", "4a", 0.1685, 0.3211, 0.785], ["O", "4a", 0.2599, 0.2599, 0.6267], ["O", "4a", 0.27, 0.073, 0.0189], ["O", "4a", 0.3661, 0.4944, 0.8902], ["O", "4a", 0.397, 0.0142, 0.3372], ["O", "4a", 0.4523, 0.1621, 0.6598]], "relaxed_in": "r²SCAN", "starting_structure": "a calculated one from the Materials Project"}, "values": {"largest_longitudinal_e_C_per_m2": 0.29, "largest_longitudinal_d_pC_per_N": 5.3, "largest_shear_d_pC_per_N": 6.7, "size_of_hydrostatic_d_pC_per_N": 3.6, "largest_longitudinal_g_mV_m_per_N": 109, "largest_thickness_coupling_k2_percent": 2.7, "largest_shear_thickness_coupling_k2_percent": 2.7, "largest_clamped_film_e31f_C_per_m2": 0.28, "largest_harvesting_figure_GPa": 1.5, "e_C_per_m2": {"e11": 0.09, "e12": 0.13, "e13": 0.12, "e15": 0.04, "e24": -0.17, "e26": -0.05, "e31": 0.05, "e32": -0.11, "e33": 0.17, "e35": 0.12}, "d_pC_per_N": {"d11": 0.5, "d12": 0.7, "d13": 1.4, "d15": 1.9, "d24": -4.4, "d26": -0.8, "d31": 1.1, "d32": -2.2, "d33": 3.5, "d35": 4.7}, "elastic_constants_GPa": {"C11": 114, "C12": 37.0, "C13": 19.7, "C22": 107, "C23": 32.7, "C33": 70.8, "C44": 36.8, "C55": 31.7, "C66": 47.3, "C15": -14.6, "C25": -4.8, "C35": -5.4, "C46": 3.2}}, "ground_state": {"method": "r²SCAN", "program": "dft", "energy_above_hull_meV_per_atom": 0, "magnetic_order": "none"}, "notes_on_the_results": {"notes": ["The longitudinal e is largest in size along (x, y, z) = (0.53, 0.00, 0.85), at +0.29 C/m². Of that, −0.15 comes from the electrons with the atoms held, and +0.44 from the atoms' shifts.", "A plate's most nearly longitudinal thickness vibration has a coupling k² of up to 2.7%, with the plate's normal along (x, y, z) = (0.52, 0.00, 0.85). Along it, the static permittivity with the cell held is 5.3, and the stiffness against stretching is 65 GPa. A shear thickness vibration's k² is up to 2.7%, with the normal along (x, y, z) = (0.26, 0.45, 0.85). Its motion is along (x, y, z) = (−0.53, 0.70, −0.48), with an e of 0.19 C/m² in size and a stiffness at zero field of 28.0 GPa. The static permittivity along that normal is 5.4.", "In a film that its substrate holds in the plane, the transverse coefficient e₃₁,f, which is the charge on its faces for a stretch in the plane, is up to 0.28 C/m² in size, with the film's normal along (x, y, z) = (0.33, 0.78, 0.53). With that normal, e₃₁,f is +0.28 C/m² for a stretch along (x, y, z) = (0.35, −0.62, 0.70), against +0.04 for one across that. Of the +0.28, −0.18 comes from the electrons with the atoms held, and +0.46 from the atoms' shifts. The harvesting figure e₃₁,f²/ε is up to 1.5 GPa, with the normal along (x, y, z) = (0.33, 0.78, 0.53), where the film's relative permittivity is 5.6.", "In size, the largest longitudinal d is 5.3 pC/N, along (x, y, z) = (0.48, 0.00, 0.88). The largest voltage coefficient g of a plate with electrodes on its faces, which is d over the free crystal's permittivity, both along its normal, is 109 mV m/N, along (x, y, z) = (0.48, 0.00, 0.88). The largest shear coefficient of any cut is 6.7 pC/N in size, with the field along (x, y, z) = (0.19, 0.50, 0.85), and the shear in a plane that contains the field. The hydrostatic coefficient, which is the polarisation that an equal pressure on all sides gives, is 3.6 pC/N in size."]}, "run_times": {"this_property": ["r²SCAN DFPT Γ-point phonons, permittivity and Born charges with their ground state (26 atoms, 36 k-points, further k-points of its own for the field's response): 65 s on 16 vCPUs (AMD EPYC).", "r²SCAN single point with Berry-phase polarisation, 3 runs (26 atoms, 4×4×4 k-mesh): 29 to 43 s each on 16 vCPUs (AMD EPYC), summing to 1.8 min.", "r²SCAN single point with Berry-phase polarisation, 6 runs (26 atoms, 4×4×4 k-mesh): 44 s to 3.4 min each on 4 vCPUs, summing to 10 min.", "Together these used 87 vCPU-minutes."]}}